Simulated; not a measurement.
{"formula": "Rb2K2CdSb2", "space_group": "R-3m", "property": "relaxed structure and formation energy", "method": {"name": "r²SCAN+rVV10", "program": "dft"}, "notes": ["A learned potential took the relaxation's first steps, and DFT finished it. No distortion of lower symmetry was looked for, except any that an order of spins or orbitals brings, so the crystal may be unstable against one.", "The values with spin–orbit coupling rest on a further run, with no atom moved. All the others leave it out.", "The hull is built from a list of measured and predicted phases of these elements, in the same method. Most of those were relaxed by a learned potential and then loosely by DFT, which in a few left the potential's cell as it was.", "The formation energy is relative to bcc Rb, bcc K, hcp Cd and rhombohedral Sb.", "Our list of phases has no other structure of this formula, so none was compared.", "Without spin–orbit coupling, a narrow gap in r²SCAN+rVV10 of a compound of Sb, Te, Hg or Tl can be too wide as well as too narrow.", "With spin–orbit coupling a gap in r²SCAN+rVV10 is usually too narrow, so it needn't be nearer the real one than the gap without."], "values": {"formation_energy_eV_per_atom": -0.522, "energy_above_hull_meV_per_atom": 22, "cohesive_energy_eV_per_atom": 2.01, "band_gap_eV": 1.04, "gap_is_direct": false, "least_direct_gap_eV": 1.09, "density_g_per_cm3": 3.08, "volume_Å3_per_atom": 46.6, "magnetic_order": "none", "formation_energy_with_spin_orbit_eV_per_atom": -0.523, "band_gap_with_spin_orbit_eV": 0.94, "least_direct_gap_with_spin_orbit_eV": 0.94, "dimensions_of_bonding": 3, "is_polar": false, "nearest_neighbours_Å": {"Cd–Sb": 2.65, "K–Sb": 3.67, "Rb–Sb": 3.67}, "neighbours": {"Rb": "4 Sb (1 at 3.67 and 3 at 3.71 Å), 3 K at 4.18 Å and 3 Rb at 4.29 Å", "K": "3 Sb at 3.67 Å, 3 Cd at 3.86 Å, 3 Rb at 4.18 Å and 3 K at 4.74 Å", "Cd": "2 Sb at 2.65 Å (180° apart) and 6 K at 3.86 Å", "Sb": "1 Cd at 2.65 Å, 3 K at 3.67 Å and 4 Rb (1 at 3.67 and 3 at 3.71 Å)"}, "lowest_mixture_of_other_formulas": [{"formula": "K11Cd2Sb5", "space_group": "P-1", "share_of_atoms": 0.468, "formation_energy_eV_per_atom": -0.569, "structure_is_from": "the Materials Project"}, {"formula": "Rb4CdSb2", "space_group": "R-3m", "share_of_atoms": 0.455, "formation_energy_eV_per_atom": -0.524, "structure_is_from": "OQMD"}, {"formula": "RbCdSb", "space_group": "P4/nmm", "share_of_atoms": 0.078, "formation_energy_eV_per_atom": -0.508, "structure_is_by_analogy": true}], "energy_above_that_mixture_meV_per_atom": 22}, "structure": {"cell": {"a": 6.085, "c": 30.519}, "sites": [["Rb", "6c", 0, 0, 0.2071], ["K", "6c", 0, 0, 0.3855], ["Cd", "3a", 0, 0, 0], ["Sb", "6c", 0, 0, 0.0867]], "relaxed_in": "r²SCAN+rVV10", "before_relaxation": {"source": "a calculated one from the Open Quantum Materials Database", "space_group": "R-3m", "cell": {"a": 6.17, "c": 30.812}, "sites": [["Rb", "6c", 0, 0, 0.2085], ["K", "6c", 0, 0, 0.3865], ["Cd", "3a", 0, 0, 0], ["Sb", "6c", 0, 0, 0.0871]]}}, "notes_on_the_results": {"notes": ["No moments survive from a start with parallel spins.", "The band gap is indirect, from the zone-boundary point k = (0.5, 0, 0.5) to Γ. The least direct gap lies at Γ. Here k is in the reciprocal axes of the conventional cell."], "on_the_method": {"known_error": "On compounds with a large volume per atom in our tests, it missed measured formation enthalpies by 0.06 eV per atom and volumes by 1.7% on average. Its competing phases and elements may have used any of our builds. Put on one zero, their energies agreed within 0.13 meV per atom in nine of ten, but about one magnetic run in fifty ended in another state."}}, "run_times": {"relaxation_and_ground_state": ["The learned potential PET-MAD, first guess at the structure, which DFT may not use (7 atoms): 12 s on 4 vCPUs (AMD EPYC).", "r²SCAN+rVV10 single point, 2 runs (7 atoms): 7 s (25 k-points) and 11 s (32 k-points, spin-polarised) on 4 vCPUs (Intel Xeon).", "r²SCAN+rVV10 relaxation (7 atoms, 64 k-points, 6 steps): 18 s on 4 vCPUs (Intel Xeon).", "r²SCAN+rVV10 relaxation (7 atoms, 108 k-points, 2 steps): 6 s on 16 vCPUs (Intel Xeon).", "r²SCAN+rVV10 single point with band energies, 2 runs (7 atoms, 32 k-points): 13 s (bands at 40 k-points) and 14 s (bands at 19 k-points) on 4 vCPUs (Intel Xeon).", "r²SCAN+rVV10+SOC single point with band energies, 2 runs (7 atoms, 25 k-points): 4 s (bands at 8 k-points) and 12 s (with a search for the band edges over many further k-points) on 16 vCPUs.", "Together these used 11 vCPU-minutes."]}}